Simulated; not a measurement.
{"step": "dmap* → CH3N(CH3)CH2C(CH3)O* + H*", "abbreviations": {"dmap": "1-dimethylamino-2-propoxide, C5H12NO"}, "face": "θ-CuAl₂(101)", "about": "Part of a network of reactions for the thermal atomic layer deposition of CuAl2 on itself. The slab was cut from the crystal at rev-vdW-DF2's lattice (a = 6.044, c = 4.870 Å), and is 6.3 Å thick, with its lowest 42% of atoms held and Al and Cu outermost. In rev-vdW-DF2 its surface energy is 20% above that of the lowest face that was tried, (001), at chemical potentials midway between those of the film's equilibria with its two neighbouring solids. In rev-vdW-DF2's tests of this slab with Cl, CO and an adatom, a finer k-mesh than the energies' moved an energy of adsorption by up to 0.03 eV (2.5%), a wider cell (where the site was the same) by 0.01 eV (1.1%), and more held layers by 0.11 eV (10.4%), where the percentages are of those energies' mean size. By rev-vdW-DF2's static energies this ending would take up more Al even at the film's Al-poor limit, so a lone fragment here binds to a face that would probably be partly covered. The film is taken to be this form of the crystal, though it may grow in another, or be amorphous.", "method": "Plane-wave PAW DFT in our DFT code. rev-vdW-DF2 made the structures and vibrations, from starts that learned potentials proposed, and r²SCAN+rVV10, optB88-vdW and RPBE are single points on those structures. optB88-vdW is close kin to rev-vdW-DF2, so their agreement shows little, and RPBE has no dispersion, so it binds large fragments too weakly. A star marks what is adsorbed. Each fragment is alone in its cell on a clean face, where a film that grows is crowded and rough. Energies are electronic, with no zero-point energy unless they say so. The slab is Al48Cu24, with its lowest 30 atoms held, in a cell of 1.41 nm² by 22.5 Å, with a dipole correction. Its k-mesh is 2×2 shifted for structures and 3×3 shifted for energies, which are extrapolated from a Gaussian smearing of 0.2 eV. Each energy had a search for lower electronic states. rev-vdW-DF2's also tested for a magnet, and the other methods have spin only where it found one. Wavenumbers are with the slab held still, so by the reduced mass the stretch of a bond to one of its atoms is too low, by up to about half where that atom is much the lighter. Reactants and products are each at their lowest found, and apart, from runs that aren't among those timed here. Atoms count as bonded within 1.22 times the sum of their covalent radii plus 0.1 Å, and hollows of different stacking aren't told apart.", "search": "The learned potential PET-MAD began 18 scans and 40 guesses with the bonds half made, and refined the lowest, which it also tried at 24 other places. Another learned potential climbed from 32 copies of the lowest tops. DFT tried 4 of the lowest paths, and a lower one may exist. Moves between sites and conformers are taken to be faster than the step. One calculator jumped between all these structures, which is the likely cause of any warning on its trajectory's energy.", "known_errors": ["Against 15 barriers of small molecules on Ru, Rh, Ir and NiAl, derived from measurements (three are those of functionals that match molecular beams, one of them RPBE), the mean absolute error was 0.41 eV (46% of the mean size) in rev-vdW-DF2, 0.50 (55%) in r²SCAN+rVV10, 0.35 (39%) in optB88-vdW and 0.16 (18%) in RPBE. On average rev-vdW-DF2 put the 7 from the gas 0.56 eV (77%) too low, the 5 splittings on the surface 0.29 eV (31%) too low and the 3 recombinations 0.28 eV (22%) too high. In rev-vdW-DF2, 29 differences between them of over 0.2 eV (0.87 on average) were 58% off, and 86% had the right sign. So rev-vdW-DF2 missed our pass mark (0.2 eV and 25%, with differences under 50% off and 85% right in sign). RPBE met it. Trends between faces are barely tested. No measured case had a halogen, a precursor or a large ligand, or was on Mo or a silicide.", "A random 162 steps were searched again on PET-MAD alone, about three times as hard and from another seed. In rev-vdW-DF2 its top was over 0.1 eV lower (about 14% of a typical barrier) in 24, and that much higher in 11. Only 10 of the lower ones were converged saddles that lead to the products, and those were at most 0.5 eV lower.", "As a test of the program alone, VASP made r²SCAN+rVV10 single points on the same structures for 1099 steps of smaller fragments without spin. Its barriers differed from our DFT code's by a mean 0.004 eV (0.6% of their mean size), and by at most 0.03."], "outcome": "The top is a saddle that was converged on DFT's forces, with a negative curvature along its mode. DFT relaxations from its two sides gave the structures before and after it. Those could stop at 0.05 eV/Å, so either may be a shelf and no true minimum.", "top_above_the_reactants_eV": {"rev-vdW-DF2": 1.66, "r²SCAN+rVV10": 1.66, "optB88-vdW": 1.72, "RPBE": 1.67, "range": "0.06 eV, 4% of their mean size (0.06 eV without RPBE)"}, "reaction_energy_eV": {"rev-vdW-DF2": 0.7, "r²SCAN+rVV10": 0.46, "optB88-vdW": 0.79, "RPBE": 0.86, "range": "0.40 eV, 57% of their mean size (0.33 eV without RPBE)", "signs": "agree"}, "rates": {"about": "By transition-state theory, at kT/h over the highest in free energy of the top and the two sides, with no tunnelling, diffusion or count of equivalent paths. Where two fragments meet, a constant is per site, and is to be multiplied by both coverages. The adsorbate's atoms vibrate harmonically on a rigid slab, with imaginary modes and those under 50 cm⁻¹ raised to that, which understates the entropy of what is loosely bound.", "°C": [200, 300, 400], "forward": {"rev-vdW-DF2_zero_point_change_to_the_top_eV": -0.21, "rev-vdW-DF2_prefactor_over_the_top_at_300_°C_per_s": "1.0e+13", "log10_rate_constant_per_s": {"rev-vdW-DF2": [-2.6, 0.2, 2.2], "r²SCAN+rVV10": [-2.6, 0.2, 2.2], "optB88-vdW": [-3.2, -0.3, 1.7], "RPBE": [-2.7, 0.1, 2.1], "range": [0.6, 0.5, 0.5], "range_without_RPBE": [0.6, 0.5, 0.5]}}, "backward": {"rev-vdW-DF2_zero_point_change_to_the_top_eV": -0.04, "rev-vdW-DF2_prefactor_over_the_top_at_300_°C_per_s": "3.5e+13", "log10_rate_constant_per_s": {"rev-vdW-DF2": [3.7, 5.4, 6.7], "r²SCAN+rVV10": [1.1, 3.3, 4.9], "optB88-vdW": [3.9, 5.7, 6.9], "RPBE": [5.3, 6.8, 7.8], "range": [4.2, 3.5, 2.9], "range_without_RPBE": [2.8, 2.4, 2.0]}}}, "in_rev-vdW-DF2": {"apart": {"dmap*": "O to 2 Al; N to 1 Al", "CH3N(CH3)CH2C(CH3)O*": "C to 1 Al and 1 Cu; O to 2 Al; N to 1 Al", "H*": "H to 1 Al and 1 Cu"}, "along_the_path": {"before": {"eV_against_the_top_on_the_structures_mesh": -1.16, "parting_C5–H6_Å": 1.11, "bonded": "O to 1 Al; N to 1 Al"}, "top": {"eV_against_the_top_on_the_structures_mesh": 0.0, "parting_C5–H6_Å": 2.13, "bonded": "H to 1 Al and 1 Cu; O to 1 Al; N to 1 Al"}, "after": {"eV_against_the_top_on_the_structures_mesh": -0.02, "parting_C5–H6_Å": 2.7, "bonded": "H to 1 Al and 1 Cu; O to 1 Al; N to 1 Al"}}, "at_the_top": {"bonds_to_the_slab_Å": {"H6–Cu(s)": [1.72], "H6–Al(s)": [1.85], "O7–Al(s)": [1.91], "N11–Al(s)": [2.22]}, "own_bonds_Å": {"C1–C5": 1.48, "C5–O7": 1.28, "C5–C8": 1.51, "C8–N11": 1.48, "N11–C12": 1.49, "N11–C16": 1.48}, "bader_charge_e": -1.02, "bader_charges_e": {"C1": 0.01, "C5": 0.74, "O7": -1.3, "C8": 0.28, "N11": -1.09, "C12": 0.28, "C16": 0.28}, "work_function_eV": {"clean": 4.6, "with_it": 3.4}, "d_band_centre_of_the_bonded_atoms_when_clean_eV": -3.3, "largest_move_of_a_slab_atom_Å": 0.25, "wavenumbers_cm-1": "123i 64 76 100 135 143 147 191 220 252 258 265 305 366 407 457 482 596 656 824 832 862 880 956 974 1001 1008 1074 1077 1123 1154 1198 1227 1249 1300 1341 1383 1385 1394 1411 1423 1426 1428 1443 1448 1455 2864 2885 2904 2916 2960 2965 2984 3007 3016 3017 3041", "structure_Å": "C1 0.00 0.00 2.94; H2 0.50 -0.88 3.36; H3 0.68 0.53 2.26; H4 -0.25 0.68 3.78; C5 -1.25 -0.38 2.23; H6 -0.59 -1.77 0.77; O7 -1.75 0.38 1.33; C8 -2.17 -1.41 2.85; H9 -1.77 -2.42 2.69; H10 -2.23 -1.25 3.95; N11 -3.51 -1.29 2.24; C12 -4.29 -0.24 2.94; H13 -5.27 -0.13 2.44; H14 -3.77 0.72 2.88; H15 -4.44 -0.53 4.00; C16 -4.22 -2.58 2.34; H17 -5.23 -2.46 1.91; H18 -3.68 -3.34 1.76; H19 -4.31 -2.90 3.39; Al(s) 0.34 -1.05 -0.66; Cu(s) -1.59 -2.68 -0.29; Al(s) -3.07 -0.45 0.23"}}, "run_times": ["a search for a fragment's poses with the learned potential PET-MAD (91 atoms): 730 s on 16 vCPUs (AMD EPYC).", "a search for a step's saddles with the learned potential PET-MAD (91 atoms): 1,736 s on 16 vCPUs (Intel Xeon).", "rev-vdW-DF2 search for a saddle and its ends in our DFT code, with the learned potential PET-MAD choosing the steps, 2 runs (91 atoms): 642 to 1,199 s each on 16 vCPUs (Intel Xeon).", "rev-vdW-DF2 relaxation of a slab in our DFT code (72 atoms): 53 s on 16 vCPUs (Intel Xeon).", "rev-vdW-DF2 single point on a slab in our DFT code, with a search for lower electronic states, 3 runs (72 to 91 atoms): 18 to 276 s each on 16 vCPUs (AMD EPYC, Intel Xeon).", "r²SCAN+rVV10 single point on a slab in our DFT code, with a search for lower electronic states, 2 runs (72 to 91 atoms): 116 to 152 s each on 16 vCPUs (AMD EPYC, Intel Xeon).", "optB88-vdW single point on a slab in our DFT code, with a search for lower electronic states, 2 runs (72 to 91 atoms): 28 to 105 s each on 16 vCPUs (AMD EPYC).", "RPBE single point on a slab in our DFT code, with a search for lower electronic states, 2 runs (72 to 91 atoms): 21 to 95 s each on 16 vCPUs (AMD EPYC, Intel Xeon).", "searches for saddles and their ends with a learned potential, and not DFT (91 atoms): 25 s on one shared H100.", "rev-vdW-DF2 force constants of an adsorbate by finite differences in our DFT code, 4 runs (91 atoms): 265 to 1,058 s each on 16 vCPUs (AMD EPYC, Intel Xeon)."]}